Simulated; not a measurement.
{"formula": "Ca2W3O8", "space_group": "Cm", "property": "surface energy and band edges", "of": {"face": "(1 1 -1)", "terminations": ["O, with WO at 0.44 Å beneath it as cut", "2 O, with W at 0.16 Å beneath it as cut"]}, "method": {"name": "r²SCAN+U (U = 3 eV on W) on a slab", "program": "dft"}, "notes": ["The cut breaks 11.6 W–O (1.99 to 2.19 Å) and 4.6 Ca–O (2.29 to 2.49 Å) bonds per nm², for the two new faces together.", "The slab's two sides differ, so its energy and stress are their means, and any pair of numbers is in the order of the terminations.", "With a U, the d or f electrons at a face may have several states, and no other was sought.", "The slab is bare and stoichiometric. A learned potential (PET-OMat) chose its cut.", "The values leave out spin–orbit coupling.", "The remaining notes are on the crystal's structure and ground state.", "A U works against bonds between atoms of Mo or W, and favours moments in their place. There are such bonds in this crystal, whose energy above the hull may therefore be much too high, unless the competing phases have them too.", "In our tests on oxides, the gap in r²SCAN with a U missed measured ones by 0.5 eV on average, and was about as often too wide as too narrow."], "caution": "Some of these results are doubtful; see the notes after them.", "values": {"mean_surface_energy_J_per_m2": null, "ionisation_energy_eV": null, "electron_affinity_eV": null}, "structure": {"cell": {"a": 11.528, "b": 5.834, "c": 5.065, "beta": 105.64}, "sites": [["Ca", "2a", 0, 0, 0], ["Ca", "2a", 0.4416, 0, 0.3269], ["W", "2a", 0.714, 0, 0.0996], ["W", "4b", 0.2142, 0.2694, 0.6687], ["O", "2a", 0.1162, 0, 0.7185], ["O", "2a", 0.3082, 0, 0.5777], ["O", "2a", 0.5797, 0, 0.7378], ["O", "2a", 0.8195, 0, 0.5308], ["O", "4b", 0.117, 0.2771, 0.2647], ["O", "4b", 0.3333, 0.2698, 0.0352]], "relaxed_in": "r²SCAN+U (U = 3 eV on W)", "starting_structure": "a calculated one from the Open Quantum Materials Database", "slab": {"atoms": 65, "thickness_A": 19.0, "surface_cell": {"a": 6.46, "b": 7.19, "gamma": 111.3}}}, "ground_state": {"method": "r²SCAN+U", "program": "dft", "energy_above_hull_meV_per_atom": 170, "magnetic_order": "none"}, "notes_on_the_results": {"notes": ["Those differ slightly, which adds to the error of any difference between the runs, and can by itself fail a check.", "As cut, the slab has an electric field inside, from a polar cut or from charge that passes between its sides, and it wasn't relaxed. Another termination of this face needn't have one. Such a field tilts a slab's levels, and makes its energy depend on its thickness. So its figures are unreliable, and none is given as a value.", "The remaining notes are on the crystal's structure and ground state.", "The lowest calculated mixture of competing phases rests on the fitted energy of W, with which that metal's compounds are usually off by 0.1 eV for each of its atoms, and seldom by over 0.3. Alloys and other metal-rich compounds of W are left out in r²SCAN+U, and one of them might lower the mixture."], "on_the_method": {"known_error": "None applies, since it gives no value."}}, "run_times": {"this_property": ["The learned potential PET-OMat, first guess at the structure, which DFT may not use (13 atoms): 9 s on 4 vCPUs (AMD EPYC).", "The learned potential PET-OMat, screening and relaxations of candidate slabs, 6 runs (at most 128 atoms): from 84 s (1 face) to 14 min (16 faces) on 16 vCPUs, summing to 30 min.", "r²SCAN+U single point, 21 runs: from 8 s (26 atoms, 42 k-points) to 8.2 min (117 atoms, 40 k-points, cell with vacuum) on 16 vCPUs, summing to 51 min.", "r²SCAN+U single point, 5 runs (13 atoms): from 11 s (96 k-points) to 25 s (136 k-points) on 4 vCPUs (AMD EPYC), summing to 80 s.", "r²SCAN+U single point (117 atoms, 40 k-points, cell with vacuum): 27 min on 32 vCPUs (AMD EPYC).", "r²SCAN+U relaxation in a fixed cell, 4 runs (3 k-points, cell with vacuum): from 2.1 min (104 atoms, 11 steps) to 3.6 min (156 atoms, 11 steps) on 16 vCPUs (AMD EPYC), summing to 13 min.", "r²SCAN+U single point with band energies, 2 runs (156 atoms, 8 k-points, bands at 17 k-points, cell with vacuum): 6.4 to 7.2 min each on 16 vCPUs (AMD EPYC).", "r²SCAN+U single point with band energies, 2 runs (13 atoms, bands at 1 k-point): 7 s (48 k-points) and 8 s (60 k-points) on 4 vCPUs (AMD EPYC).", "HSE06 single point with band energies (13 atoms, 60 k-points, bands at 5 k-points): 21 s on 16 vCPUs (AMD EPYC).", "HSE06 single point, 2 runs (104 atoms, 2 k-points, cell with vacuum): 1.9 to 2.3 min each on 16 vCPUs (AMD EPYC).", "Together these used 44 vCPU-hours.", "These runs were for 8 cuts of its faces together."]}}